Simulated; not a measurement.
{"formula": "FrTlF2", "space_group": "C2/m", "property": "band gap", "method": {"name": "HSE06, without phonons or spin–orbit coupling, but for the values that name the coupling", "program": "our DFT code"}, "notes": ["HSE06's band edges were sought on its k-mesh, at points where the ground state's bands lie at or near their edges, and where its own levels pointed to a narrower gap. So a place that symmetry doesn't fix is usually taken from those bands, and is only rough.", "The change that spin–orbit coupling makes to the gap is from HSE06 made self-consistent with it.", "In our tests on five halides of Tl or Pb, HSE06's gap with the coupling was 0.4 to 1.0 eV narrower than the measured one.", "Coordinates of k are in the reciprocal axes of the conventional cell.", "The remaining notes are on the crystal's structure and ground state.", "Nearly all the compounds of Fr from which the hull is built are copies of like elements' compounds, so a missing competing phase is likelier than usual."], "structure": {"cell": {"a": 13.565, "b": 5.528, "c": 6.355, "beta": 117.13}, "sites": [["Fr", "4i", 0.1124, 0, 0.3614], ["Tl", "4i", 0.3597, 0, 0.0923], ["F", "4i", 0.1568, 0, 0.8948], ["F", "4i", 0.3469, 0, 0.4459]], "relaxed_in": "r²SCAN", "starting_structure": "a guess, made by putting other elements into another crystal's structure, with its cell estimated from like compounds, by learned potentials and a fit to DFT's volumes"}, "values": {"band_gap_eV": 4.67, "gap_type": "indirect", "valence_top_at": "near k = (0, 0.45, 0.5)", "conduction_bottom_at": "near k = (0, 0.48, 0)", "least_direct_gap_eV": 4.77, "least_direct_gap_at": "near k = (0, 0.48, 0)", "band_gap_with_spin_orbit_eV": 4.53, "least_direct_gap_with_spin_orbit_eV": 4.63}, "ground_state": {"method": "r²SCAN", "program": "our DFT code", "energy_above_hull_meV_per_atom": 10, "band_gap_eV": 4.09, "band_gap_with_spin_orbit_eV": 3.94, "magnetic_order": "none"}, "repeats": [{"of": "relaxation and ground state", "report": ["VASP relaxed FrTlF₂ again in r²SCAN, from our DFT code's structure but with its own starting spins, with VASP's own PAW files and energies of the elements. Our DFT code's values are in brackets.", "It has space group C2/m, with a = 13.571 Å (13.565 Å), b = 5.530 Å (5.528 Å), c = 6.359 Å (6.355 Å), β = 117.09° (117.13°), and no atom shifted by more than 0.010 Å within the cell.", "Formation energy: −2.323 eV per atom (−2.317).", "Volume: 26.55 Å³ per atom (26.51).", "Gap in HSE06: 4.67 eV (4.67).", "Gap in r²SCAN: 4.09 eV (4.09).", "For the gap, VASP ran HSE06 on a coarse k-mesh. Its gap is corrected by the change in our DFT code's from that mesh to the ground state's, which is under 0.01 eV."], "run_times": {"this_calculation": ["The learned potential PET-OMat, finite-difference Hessian to precondition DFT's relaxation (8 atoms): 13 s on 4 vCPUs (AMD EPYC)."]}}], "notes_on_the_results": {"on_the_method": {"known_error": "In our tests on ten ionic halides to which it gave 4 to 6 eV, HSE06 was 1.1 to 2.6 eV narrower than the measured band gap."}}, "run_times": {"this_property": ["Our DFT code, HSE06 single point with band energies, 2 runs (8 atoms): 8 s (16 k-points, bands at 2 k-points) and 11 s (36 k-points, bands at 4 k-points) on 16 vCPUs.", "Our DFT code, HSE06+SOC single point with band energies (8 atoms, 16 k-points, bands at 2 k-points): 2.0 min on 32 vCPUs (AMD EPYC).", "Together these used 70 vCPU-minutes."]}}